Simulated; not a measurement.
{"formula": "Li3PaO4", "space_group": "I4/mmm", "property": "band gap", "method": {"name": "HSE06, without phonons or spin–orbit coupling, but for the values that name the coupling", "program": "dft", "known_error": "In our three tests on gaps that end in an empty f level, HSE06 without spin–orbit coupling lay 0 to 1.1 eV above the measured optical gap."}, "notes": ["The change that spin–orbit coupling makes to the gap is from HSE06 made self-consistent with it.", "Coordinates of k are in the reciprocal axes of the conventional cell.", "The remaining notes are on the crystal's structure and ground state.", "Few compounds of Pa have been made, so a missing competing phase is likelier than usual."], "values": {"band_gap_eV": 5.01, "gap_type": "indirect", "valence_top_at": "zone-boundary point k = (0, 0, 1)", "conduction_bottom_at": "zone-boundary point k = (0.5, 0.5, 0.5)", "least_direct_gap_eV": 5.17, "least_direct_gap_at": "zone-boundary point k = (0, 0, 1)", "band_gap_with_spin_orbit_eV": 4.65, "least_direct_gap_with_spin_orbit_eV": 4.98}, "structure": {"cell": {"a": 4.51, "c": 8.389}, "sites": [["Li", "2a", 0, 0, 0], ["Li", "4d", 0, 0.5, 0.25], ["Pa", "2b", 0, 0, 0.5], ["O", "4c", 0, 0.5, 0], ["O", "4e", 0, 0, 0.2564]], "relaxed_in": "r²SCAN", "starting_structure": "a calculated one, made by putting other elements into a structure from the Materials Project or the Crystallography Open Database and relaxing it with the learned potential PET-OMat"}, "ground_state": {"method": "r²SCAN", "program": "dft", "energy_above_hull_meV_per_atom": 0, "band_gap_eV": 3.37, "band_gap_with_spin_orbit_eV": 3.05, "magnetic_order": "none"}, "run_times": {"this_property": ["HSE06 single point with band energies, 2 runs (8 atoms, 75 k-points): 13 s (bands at 2 k-points) and 19 s (bands at 4 k-points) on 16 vCPUs (AMD EPYC).", "HSE06+SOC single point with band energies (8 atoms, 75 k-points, bands at 2 k-points): 47 s on 16 vCPUs (AMD EPYC).", "Together these used 21 vCPU-minutes."]}}